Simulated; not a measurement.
{"title": "A matched pair for the selective deposition of Ru: Ru(acac)₂(CO)₂, with BuSH as the inhibitor, on TiN(100) and on SiO₂", "precursor": "Ru(acac)₂(CO)₂ [bis(acetylacetonato)dicarbonylruthenium]", "inhibitor": "BuSH [butanethiol]", "co-reactant": "H₂ [hydrogen]", "series": ["Selective deposition: each precursor, after BuSH [butanethiol], on two surfaces. The first is bare TiN(100), and the second is amorphous SiO₂ with 4.1 OH per nm²", "Selective deposition: Ru(acac)₂(CO)₂ [bis(acetylacetonato)dicarbonylruthenium], after each inhibitor, on two surfaces. The first is bare TiN(100), and the second is amorphous SiO₂ with 4.1 OH per nm²"], "method": "Plane-wave PAW DFT, on periodic slabs. Learned potentials quenched any glass and proposed the poses and paths, and r²SCAN+rVV10 refined the lowest, so it gives the structures, bond lengths and charges. The other functionals' energies are single points on those structures, with hybrids only where the slab has a gap. A lower pose or path may exist, and only a few sorts of first reaction were searched. On a layer those were up to three sorts at what is left of the surface, and one attack on the inhibitor.", "known_errors": "Such calculations failed our test of whether they predict a measured selectivity. A kinetic rule, which we fixed beforehand, turned their energies into a call of growth on one surface, on the other, or with no selectivity. It was right for 22 of 50 published cases (44%), where always saying “no selectivity” is right for 25. Of the 25 selective cases it got 6 and had 3 backwards, and it called 9 of the other 25 selective. Where all the functionals agreed it was right for 19 of 38. On 24 further cases it got 11, as does that same guess. This tests the slabs, the energies and that rule together, and says nothing of any one energy's accuracy. The simpler comparisons of rates that are given here weren't tested themselves, and neither they nor the methods' agreement should be read as a forecast of whether or where a film grows. Each surface is one small, ideal patch, which is taken to stay as it is. A rate is that of the most reactive site that was found, however scarce, so a face with few such sites can seem as reactive as one with many. Steps, grain boundaries, dirt, later reactions, the precursor's decomposition in the gas and the growth of nuclei are left out, so a ratio of first steps' rates isn't a film's selectivity. This method's transition states missed our check against measurements: r²SCAN+rVV10 put 18 of 19, mostly of small molecules on silicon and metals, lower against the gas than experiments do, and was off by 0.38 eV on average (76% of their mean size, or 3.7 decades in a rate at 250 °C), and rev-vdW-DF2 by 0.30 eV (59%). A second check judged r²SCAN+rVV10's mean errors by pass marks that we fixed beforehand. Its measurements are mostly of small molecules, and its desorptions mostly of weakly bound ones, near 200 K. The 55 free-energy barriers to desorption from metals were 22% off, mostly too high, which passes, but is no better than guessing one value for all (rev-vdW-DF2 was 30% off, mostly too low, and misses). Without Au and Ag r²SCAN+rVV10's error is 32%, which would miss. The 31 on bare oxides and graphite were 18% off, which passes (rev-vdW-DF2 was 29% off, and misses). The 20 prefactors of desorption were 1.5 decades off, mostly too high, which only just passes, but is no better than guessing one value for all. The 16 free-energy barriers to a first reaction on metals were 26% off, mostly too low, which misses (rev-vdW-DF2 was 26% off, mostly too low, and misses). The 14 free-energy barriers to a layer's decomposition on metals were 51% off, mostly too high, which misses, and is no better than guessing one value for all (rev-vdW-DF2 was 50% off, and misses). The worst was four times too high, in a perfect layer that left its fragments no free site, and 3 more layers gave no value. The 10 chances that a precursor reacts at a collision were 4.2 decades off, too high in 8, which misses, and is no better than guessing one value for all (rev-vdW-DF2 was 4.0 decades off, too high in 8, and misses). About half of those references are our estimates from the dose that saturates a face, whereas the calculation is for its best site. The 12 chances that H₂ or CH₄ reacts at a collision with a metal were 1.6 decades off, too high in 12, which passes (rev-vdW-DF2 was 1.0 decades off, too high in 10, and passes). The 43 full layers' densities were 27% off, which misses. On metals the outcome was right for 42 of 43 molecules that react on heating, and 18 of 27 that leave whole, which misses. Another 5 of its slowest cases hadn't ended. No rate was checked for a precursor of Mo, Ru or Hf, on a native oxide, or for any precursor on a layer. The SiO₂ slab isn't in its lowest form. The values here count from the slab as it was prepared, unless they say otherwise.", "definitions": "Energies are electronic ones, in eV, with no zero-point term. A binding energy, a top and a reaction energy count from the surface and the molecule apart, and are negative where they lie lower. A reaction's top is its highest saddle, or what stands in for one, and its products may lie higher still. Its barrier is that top above the whole molecule's bound state, as it's given. No barrier was searched between that state and the gas or a path's start, so the desorption barrier is taken as the binding's size. A reaction's values are those of the site where its path was followed, and its product may lie lower at another. A table of the fastest reaction's rates takes each method's own fastest at each temperature. But on a layer each reaction's way in from the gas was followed too, and gives the top where it's the harder step. A layer's loss counts from the intact layer, with any co-reactant apart. It's that of one of the better-held molecules, so a weaker one may go sooner, and the last ones later. A method that has no value for it is given r²SCAN+rVV10's in the fates. Those and the uptakes are a freshly dosed layer's, before any co-reactant. A star marks what is bound to the surface, and ·H a molecule or ligand that has taken up a hydrogen.", "rates": {"about": "Rates are by transition-state theory, from each named method's energies on r²SCAN+rVV10's structures, with a value for each temperature. The spread is the range of the methods' logarithms. rev-vdW-DF2 and optB88-vdW are close kin, so their agreement shows little. Gases are ideal, with their translation, rigid rotation, symmetry number and spin. Calculated vibrations are r²SCAN+rVV10's harmonic ones, of the whole molecule and of the surface's light atoms that it engages. A small imaginary one counts as real, and any under 50 cm⁻¹ is raised to that. Estimated vibrations come from a rule of ours, which turns a gas's rigid motions into soft vibrations and is fitted to calculated ones, so their prefactors are only typical ones. On 919 calculated states, most of them outside that fit, it misses the free energy's thermal part by 12% on average (about 13-fold in a rate at 280 °C), and by far more with bulky ligands, so it's shifted to match a like calculated state where there is one. For a bulky precursor that is bonded or reacting on an insulator's layer, that shift instead comes from fits of ours to how tightly its structure is held, made on about 4,000 calculated states. With each face left out in turn, they miss those states' thermal part by 5% on average (about threefold in a rate at 250 °C). They're less sure in the most crowded states, and at a top that is no saddle. On a conductor's layer the same fits are used, and are less sure, since they were made on insulators. They're corrected there by half of their mean miss on the clean face, for that precursor or else for others. Every site is taken to cover 0.2 nm², to match the calculated one, to ignore its neighbours and to trap each molecule that strikes it while it's empty. Desorption follows from that by detailed balance. “At once” marks a constant over kT/h, about 10¹³ s⁻¹, where this theory fails and no spread is given. A reaction's rate is how fast an unreacted site is converted for good, if that were its only reaction. A product can fall back until its by-product leaves, or until a further step uses it up, which is assumed to take a second. Only the time that a site spends unreacted is counted, so a rate can exceed that step's. A layer's group that leaves as a molecule counts as lost only once it's in the gas. An H atom that splits off an arriving molecule on a metal is assumed not to return. The rate includes the wait for a molecule, so it can't exceed the collisions, and methods that all reach that limit may still differ on the barrier. Tunnelling, other conformers and a weakly bound molecule's free gliding are left out, so the spread isn't the whole error. These are single steps on an ideal face, and not rates of growth.", "celsius": [150, 250, 350], "pressures_Pa": {"precursor": 10, "inhibitor": 100, "co-reactant": 100}}, "surfaces": {"TiN(100)": {"is": "bare TiN(100)", "work_function_eV": {"r²SCAN+rVV10": 2.78}}, "SiO₂": {"is": "amorphous SiO₂ with 4.1 OH per nm²", "note": "This is one patch of 1.5 nm² of one glass, whose sites differ from each other and from other patches'. It has strained small rings, and hollows about 5 Å deep.", "slab's_band_edges_from_the_vacuum_eV": {"r²SCAN+rVV10": {"highest_filled": -8.15, "lowest_empty": -1.93}, "HSE06-D3(BJ)": {"highest_filled": -9.09, "lowest_empty": -1.75}}}}, "precursor_on_the_clean_surfaces": {"SiO₂": {"doubts": ["Some of these results are doubtful; see the notes after them."], "whole_molecule": {"held_by": "2 hydrogen bonds between its O and the face's H", "shortest_distances_Å": {"its O to the face's H": 1.76}, "bader_charge_of_the_bound_molecule_e": 0.08, "binding_energy_eV": {"r²SCAN+rVV10": -1.33, "rev-vdW-DF2": -1.21, "optB88-vdW": -1.55, "HSE06-D3(BJ)": -1.38, "ωB97M-V": -1.39, "spread": "0.34 eV (26%)"}, "vibrations": "calculated", "desorption": {"log10_prefactor_per_second_at_250_C": 20.5, "log10_rate_constant_per_second": {"r²SCAN+rVV10": [5.7, 8.6, 10.5], "rev-vdW-DF2": [7.1, 9.7, 11.4], "optB88-vdW": [3.1, 6.4, 8.7], "HSE06-D3(BJ)": [5.1, 8.1, 10.0], "ωB97M-V": [5.0, 8.0, 10.0], "spread": [4.0, 3.3, 2.7]}}}, "fastest_reaction_by_r²SCAN+rVV10_at_250_C": {"equation": "O–H* + Ru(acac)₂(CO)₂ → O–Ru(acac)(CO)₂* + Hacac", "doubts": ["Its top is the highest structure on the lowest way through all that DFT's search calculated, and may be no true saddle.", "Its rate, and any one energy for its whole equation, let the by-product leave as the product takes its settled form, which has more bonds to the face. No barrier to that was searched for, so the rate is an upper limit.", "Some of these results are doubtful; see the notes after them."], "sort": "exchange of its acac with the face's O–H", "lengths_at_its_top_Å": {"O–H, parting": 1.04, "H–O, forming": 1.41, "Ru–O, forming": 2.68}, "reaction_energy_with_the_by_product_in_the_gas_eV": {"r²SCAN+rVV10": 0.19, "rev-vdW-DF2": 0.26, "optB88-vdW": 0.15, "HSE06-D3(BJ)": 0.15, "ωB97M-V": 0.14, "spread": "0.12 eV (63%)"}, "vibrations": "calculated", "log10_prefactor_per_second_at_250_C": 12.5, "notes_on_the_results": {"doubts": ["An approximate top stands in for its transition state, so its rate is rough.", "On its path the molecule comes near its periodic image, so the values include that contact."]}}, "other_reactions": [{"equation": "Ru(acac)₂(CO)₂ → Ru(acac)₂(CO)* + CO", "r²SCAN+rVV10": {"reaction_energy_with_the_by_product_in_the_gas_eV": 0.46}}], "notes_on_the_results": {"doubts": ["D3's coefficients for Ru switch near these structures, by a step of about 0.09 eV for each such atom, so HSE06-D3(BJ)'s values are less sure."]}}}, "inhibitor_on_the_clean_surfaces": {"TiN(100)": {"cell": "1.16 nm², 104 atoms before the gas, 3×3 k-points and 510 eV", "whole_molecule": {"held_by": "1 bond between its S and the face's Ti", "shortest_distances_Å": {"its S to the face's Ti": 2.68}, "bader_charge_of_the_bound_molecule_e": -0.04, "binding_energy_eV": {"r²SCAN+rVV10": -1.06, "rev-vdW-DF2": -0.93, "optB88-vdW": -1.07, "spread": "0.14 eV (13%)"}, "vibrations": "calculated", "desorption": {"log10_prefactor_per_second_at_250_C": 17.6, "log10_rate_constant_per_second": {"r²SCAN+rVV10": [6.0, 8.3, 9.8], "rev-vdW-DF2": [7.6, 9.6, 10.8], "optB88-vdW": [5.9, 8.2, 9.7], "spread": [1.7, 1.4, 1.1]}}}, "fastest_reaction_by_r²SCAN+rVV10_at_250_C": {"equation": "BuSH → SBu* + H*, by S–H scission, with the H going to the face's N", "doubts": ["Some of these results are doubtful; see the notes after them."], "sort": "scission of its S–H bond at the face's N", "lengths_at_its_top_Å": {"S–H, parting": 1.55, "H–N, forming": 1.45}, "bader_charge_of_the_gas's_atoms_at_its_end_e": -0.27, "vibrations": "calculated and estimated", "log10_prefactor_per_second_at_250_C": 13.4, "notes_on_the_results": {"doubts": ["By r²SCAN+rVV10 at 250 °C its H could return within a second, so its rate holds only if that H is carried off."]}}, "other_reactions": [{"equation": "BuSH → SBu* + H*, by S–H scission, on the face's metal atoms"}, {"equation": "BuSH → SH* + C₄H₉*"}]}, "SiO₂": {"whole_molecule": {"held_by": "2 hydrogen bonds between its S and the face's H", "shortest_distances_Å": {"its S to the face's H": 2.17}, "bader_charge_of_the_bound_molecule_e": 0.09, "binding_energy_eV": {"r²SCAN+rVV10": -0.94, "rev-vdW-DF2": -0.9, "optB88-vdW": -1.14, "HSE06-D3(BJ)": -1.03, "ωB97M-V": -0.94, "spread": "0.24 eV (26%)"}, "vibrations": "calculated", "desorption": {"log10_prefactor_per_second_at_250_C": 17.4, "log10_rate_constant_per_second": {"r²SCAN+rVV10": [7.6, 9.5, 10.8], "rev-vdW-DF2": [8.1, 9.9, 11.1], "optB88-vdW": [5.2, 7.5, 9.1], "HSE06-D3(BJ)": [6.5, 8.6, 10.0], "ωB97M-V": [7.6, 9.5, 10.8], "spread": [2.9, 2.4, 2.0]}}}, "fastest_reaction_by_r²SCAN+rVV10_at_250_C": {"equation": "OH* + BuSH → SBu* + H₂O", "sort": "condensation of its S–H with the face's O–H group", "lengths_at_its_top_Å": {"S–H, parting": 1.68, "Si–O, parting": 1.74, "H–O, forming": 1.16, "Si–S, forming": 2.47}, "desorption_barrier_of_the_by_product_eV": {"r²SCAN+rVV10": 0.2, "rev-vdW-DF2": 0.06, "optB88-vdW": 0.13, "HSE06-D3(BJ)": 0.06, "ωB97M-V": 0.17, "spread": "0.14 eV (70%)"}, "vibrations": "calculated", "log10_prefactor_per_second_at_250_C": 11.9}, "other_reactions": [{"equation": "BuSH → SBu* + H*, by S–H scission, opening one of the face's Si–O bonds", "notes_on_the_results": {"doubts": ["At 250 °C its product mostly falls back.", "A path with a saddle 0.12 eV lower was passed over, for its poorer product or its other stages."]}}]}}, "inhibitor_layers": {"TiN(100)": {"form": "a layer of C₄H₉S from BuSH, held by S–Ti bonds (BuSH → C₄H₉S* + ½ H₂)", "doubts": ["Some of these results are doubtful; see the notes after them."], "molecules_in_the_cell": 10, "molecules_per_nm2": 5.6, "height_Å": 7.6, "bonds_to_the_face": {"S–Ti": {"for_each_molecule": 1.8, "mean_Å": 2.59}}, "share_of_the_face_hidden_from_above": 1.0, "widest_opening_from_above_Å": 0.1, "widest_opening_with_one_missing_Å": 0.3, "energy_of_adding_the_first_eV": {"r²SCAN+rVV10": -1.57, "rev-vdW-DF2": -1.33, "optB88-vdW": -1.49, "spread": "0.24 eV (15%)"}, "loss_by_heat": {"equation": "C₄H₉S* → C₄H₉* + S*", "doubts": ["Like thiolates on this face pass their alkyl to a neighbour's S, over far lower tops. No such path was calculated here, so the layer may go sooner than this.", "Some of these results are doubtful; see the notes after them."], "reaction_energy_eV": {"rev-vdW-DF2": 2.47, "optB88-vdW": 2.38}, "vibrations": "calculated and estimated", "notes_on_the_results": {"doubts": ["By r²SCAN+rVV10 at 250 °C its product mostly falls back, so its rate of crossing is an upper limit on its decomposing by this path.", "A stretch of its way has no located saddle, and a higher one may lie there.", "In C₄H₉S* → C₄H₉* + S* nothing was followed to the gas. Its products lie where the path ended, which may be far above their lowest places. So the molecule may decompose nearly as fast as it crosses that top.", "The layer is crowded, in that its weakest molecule gains up to 0.6 eV less than a lone one in r²SCAN+rVV10. Any one molecule's loss can relieve that, so a fast loss may only thin the layer."]}}, "loss_by_H₂": {"equation": "C₄H₉S* + H₂ → BuSH + H* (one of its paths)", "doubts": ["Some of these results are doubtful; see the notes after them."], "vibrations": "calculated", "notes_on_the_results": {"doubts": ["A stretch of its way has no located saddle, and a higher one may lie there.", "This is of H₂'s binding. No bound state of the whole molecule was found.", "The layer is crowded, in that its weakest molecule gains up to 0.6 eV less than a lone one in r²SCAN+rVV10. Any one molecule's loss can relieve that, so a fast loss may only thin the layer."]}}, "notes_on_the_results": {"doubts": ["The program warned of the cell with 8 molecules (density in vacuum).", "The program warned of the cell with 10 molecules (density in vacuum).", "The program warned of the cell with 11 molecules (density in vacuum)."]}}, "SiO₂": {"form": "a layer of C₄H₉S from BuSH, held by S–Si bonds, in place of some of the face's OH (BuSH + OH* → C₄H₉S* + H₂O)", "molecules_in_the_cell": 5, "molecules_per_nm2": 3.4, "height_Å": 3.5, "bonds_to_the_face": {"S–Si": {"for_each_molecule": 1.0, "mean_Å": 2.11}}, "share_of_the_face_hidden_from_above": 0.94, "widest_opening_from_above_Å": 1.6, "widest_opening_with_one_missing_Å": 2.4, "face's_protons_left_in_the_cell": {"O–H": 1}, "energy_of_adding_the_first_eV": {"r²SCAN+rVV10": 0.24, "rev-vdW-DF2": 0.19, "optB88-vdW": 0.06, "HSE06-D3(BJ)": 0.06, "ωB97M-V": 0.2, "spread": "0.18 eV (75%)"}, "notes_on_the_results": {"doubts": ["By r²SCAN+rVV10 this form wouldn't be taken up in 100 s at 100 Pa and then stay for a second, between 100 and 300 °C, so the layer may not form.", "At 200 °C, with the inhibitor at 100 Pa and what it gives off at 0.1 Pa, this layer's free energy is about 1.7 eV a cell above that of the clean face, by r²SCAN+rVV10 and a lone molecule's thermal terms. So it would fill only with more of the inhibitor, or less of that gas."]}}}, "precursor_on_a_full_layer": {"TiN(100)": {"cell": "1.78 nm², with 300 atoms in the slab and its layer, 2×2 k-points and a cutoff of 540 eV", "not_searched": ["The clean face's reaction Ru(acac)₂(CO)₂ → Ru(acac)(CO)₂* + acac* wasn't searched here."], "whole_molecule": {"held_by": "no bond or hydrogen bond, going by distances", "shortest_distances_Å": {"its O to an inhibitor's H": 2.58}, "height_of_its_Ru_above_the_undisturbed_layer's_highest_heavy_atom_Å": 4.5, "bader_charge_of_the_bound_molecule_e": -0.01, "binding_energy_eV": {"r²SCAN+rVV10": -0.47, "rev-vdW-DF2": -0.4, "optB88-vdW": -0.65, "spread": "0.25 eV (53%)"}, "vibrations": "estimated", "desorption": {"log10_rate_constant_per_second": {"r²SCAN+rVV10": ["at once", "at once", "at once"], "rev-vdW-DF2": ["at once", "at once", "at once"], "optB88-vdW": [12.3, "at once", "at once"]}}}, "notes_on_the_results": {"doubts": ["The search met a form of the layer that lies 0.61 eV below the one that it was given, and its energies count from that."]}}, "SiO₂": "It wasn't calculated, since this layer isn't shown to stay at any of these temperatures, by any of the methods."}, "precursor_on_a_layer_with_one_molecule_missing": {"TiN(100)": {"cell": "1.78 nm², with 286 atoms in the slab and its layer, 2×2 k-points and a cutoff of 540 eV", "not_searched": ["The clean face's reaction Ru(acac)₂(CO)₂ → Ru(acac)(CO)₂* + acac* wasn't searched here."], "whole_molecule": {"held_by": "no bond or hydrogen bond, going by distances", "shortest_distances_Å": {"its C to an inhibitor's H": 2.6}, "height_of_its_Ru_above_the_undisturbed_layer's_highest_heavy_atom_Å": 2.8, "bader_charge_of_the_bound_molecule_e": -0.01, "binding_energy_eV": {"r²SCAN+rVV10": -0.59, "rev-vdW-DF2": -0.49, "optB88-vdW": -0.8, "spread": "0.31 eV (53%)"}, "vibrations": "estimated", "desorption": {"log10_rate_constant_per_second": {"r²SCAN+rVV10": ["at once", "at once", "at once"], "rev-vdW-DF2": ["at once", "at once", "at once"], "optB88-vdW": [10.5, 12.1, "at once"]}}}, "notes_on_the_results": {"doubts": ["The search met a form of the layer that lies 0.19 eV below the one that it was given, and its energies count from that."]}}, "SiO₂": "It wasn't calculated, since this layer isn't shown to stay at any of these temperatures, by any of the methods."}, "comparison": {"about": "These are calculated steps on ideal slabs, and no forecast of whether or where a film grows, even where the methods agree. A rule that we built on such steps called 22 of 50 published cases of selective deposition rightly (44%), where always saying “no selectivity” gets 25. What follows comes from the same states as the rates above. The precursor's uptake is how often an empty site gains it for at least a second. Where the bound molecule stays that long, every collision is assumed to count, less any that a calculated saddle before that state turns back. Otherwise it's the collisions times the chance of its likeliest reaction that leaves its central atom there. It has a range where a product can fall back or carry that atom off, or where the whole molecule, if it ignored its neighbours, would fill most sites but leaves within a second, as the further step that uses that state up takes a second or no time. Where r²SCAN+rVV10 has a by-product leave within that second, its calculated exit is the further step, and gives no range. By our own criterion the inhibitor stays where a lone molecule takes the layer's form within 100 s at 100 Pa, and then can't return to the gas within a second. A form that loses an H to a metal, or an acidic one to a bare metallic nitride's N or a metal's adsorbed O (whose hop to the metal is assumed), stays instead unless it's over 0.2 eV uphill in free energy, with that H adsorbed or gone as H₂ at 0.1 Pa, and always where we lack the H's energy. The layer is then taken to be complete, unless heat removes one of its molecules, or takes one over the top of a scission on a metal (other than a β hydrogen's), within a second, which may only thin it, and the precursor then has no rate. Nor has it where a form that wouldn't last crosses such a top, or loses one of two fragments other than H, sooner than it returns to the gas. Otherwise, where no form stays the surface is taken to be clean, though a few molecules may still break there, and where only another form does, whose layer wasn't calculated, the precursor has no rate. A layer is full by our own cut-off on what a further molecule gains, and a missing molecule's site is as it was before the inhibitor came. Further bonds, cross-links and reactions of a molecule's leftover ligands are left out, and only a few sorts of loss were searched. A form that has given off a by-product is assumed not to return, though on a hydroxylated oxide it might, by taking a neighbouring OH's proton.", "the_inhibitor's_fate": {"TiN(100)": {"note": "These leave out a possible way of decomposing, which wasn't searched.", "r²SCAN+rVV10": ["stays", "stays", "stays"], "rev-vdW-DF2": ["stays", "stays", "stays"], "optB88-vdW": ["stays", "stays", "stays"]}, "SiO₂": {"r²SCAN+rVV10": ["reacts too slowly to stay", "reacts too slowly to stay", "reacts too slowly to stay"], "rev-vdW-DF2": ["reacts too slowly to stay", "reacts too slowly to stay", "reacts too slowly to stay"], "optB88-vdW": ["reacts too slowly to stay", "reacts too slowly to stay", "reacts too slowly to stay"], "HSE06-D3(BJ)": ["reacts too slowly to stay", "reacts too slowly to stay", "reacts too slowly to stay"], "ωB97M-V": ["reacts too slowly to stay", "reacts too slowly to stay", "reacts too slowly to stay"]}}, "log10_of_the_precursor's_uptake_on_TiN(100)_over_that_on_SiO₂": {"without the inhibitor": {"r²SCAN+rVV10": [5.9, 6.3, 6.6], "rev-vdW-DF2": [6.8, 7.0, 7.2], "optB88-vdW": ["0.0 to 3.0", 3.4, 4.1], "spread": [6.8, 3.6, 3.1]}}, "at_250_C": {"the inhibitor": "By r²SCAN+rVV10, on TiN(100) the inhibitor stays, and on SiO₂ it reacts too slowly to stay. On TiN(100) the layer's form lasts only if the H that it loses is carried off. On TiN(100) the layer may decompose far sooner than calculated, by a scission that wasn't searched.", "without the inhibitor": "By r²SCAN+rVV10, on TiN(100) the precursor binds by 3.7 eV and stays, and is assumed to be taken up at every collision, which is an upper limit, as any barrier on its way in is left out. On TiN(100) its bound state already has a bond far longer than in the gas, and so is partly reacted. On SiO₂ the precursor is taken up by reacting (O–H* + Ru(acac)₂(CO)₂ → O–Ru(acac)(CO)₂* + Hacac), at very roughly 10^-2 s⁻¹. On SiO₂ the top is approximate, so the rate is rough. On SiO₂ part of that reaction's way has no calculated top, so the rate may be too high. Its calculated uptake is at least tenfold faster on TiN(100) by all 3 methods. It's over 1 s⁻¹ on both by optB88-vdW."}}, "run_times": {"about": "Measured hours of all the calculations that this pair draws on, most of which other records share. A card is a GPU.", "programs": ["dft", "dft", "PET-MAD-S 1.6.0", "dft-python", "simple-dftd3 1.7"], "r²SCAN+rVV10": {"core_hours": 4465.81, "card_hours": 0.21}, "rev-vdW-DF2": {"core_hours": 257.49}, "optB88-vdW": {"core_hours": 319.97}, "HSE06-D3(BJ)": {"core_hours": 26.71, "card_hours": 0.09}, "ωB97M-V": {"core_hours": 246.12, "card_hours": 0.15}, "searches, and other runs": {"core_hours": 1391.64, "card_hours": 0.29}}}